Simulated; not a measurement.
{"formula": "Ca2YbCu2O4Br2", "space_group": "I4/mmm", "property": "magnetic ground state among collinear orders", "method": {"name": "r²SCAN+rVV10", "program": "dft", "known_error": "On compounds of Ce, Yb and the actinides in our tests, it told rightly whether a magnet has a net moment or is an antiferromagnet in 29 of 41, and gave moments to 30 of 43 that have no magnetic order. Its competing phases and elements may have used any of our builds. Put on one zero, their energies agreed within 0.13 meV per atom in nine of ten, but about one magnetic run in fifty ended in another state."}, "notes": ["The moments are spins alone, and a site's is that within a sphere whose radius is about 0.4 of its atom's shortest bond.", "The values with spin–orbit coupling rest on a further run, with no atom moved and the spins started along c. All the others leave it out.", "r²SCAN+rVV10 can give a metal moments that are too large, or that the real one lacks, and can choose the wrong order."], "caution": "Some of these results are doubtful; see the notes after them.", "values": {"magnetic_order": "antiferromagnetic", "kind_of_order_is_decided_in_this_method": true, "net_moment_μB_per_formula_unit": 0.0, "site_moments_μB": {"Yb": [0.56, -0.56], "Cu": [0.2, -0.2]}, "with_spin_orbit": {"sizes_of_spin_moments_μB": {"Yb": 0.49, "Cu": 0.18}}, "without_it_on_the_same_k_points": {"sizes_of_spin_moments_μB": {"Yb": 0.57, "Cu": 0.2}}, "list_of_orders": [{"order": "the ground state's order (spins opposed in none of the Cu–Cu pairs at 2.89 Å, all at 3.86 Å and all of the Yb–Yb pairs at 3.86 Å)", "energy_meV_per_magnetic_atom": -11.4}, {"order": "spins opposed in all of the Cu–Cu pairs at 2.89 Å, all at 3.86 Å and all of the Yb–Yb pairs at 3.86 Å", "energy_meV_per_magnetic_atom": -8.1}, {"order": "parallel spins (0.1 μB on Cu)", "energy_meV_per_magnetic_atom": -2.1}, {"order": "parallel spins (no moment on Cu)", "energy_meV_per_magnetic_atom": 0}]}, "structure": {"cell": {"a": 3.864, "c": 23.085}, "sites": [["Ca", "4e", 0, 0, 0.1336], ["Yb", "2a", 0, 0, 0], ["Cu", "4e", 0, 0, 0.4373], ["O", "8g", 0, 0.5, 0.0653], ["Br", "4e", 0, 0, 0.3071]], "relaxed_in": "r²SCAN+rVV10", "starting_structure": "a calculated one from the Open Quantum Materials Database"}, "ground_state": {"method": "r²SCAN+rVV10", "program": "dft", "energy_above_hull_meV_per_atom": 64}, "notes_on_the_results": {"notes": ["By their coarse meshes of k-points, the list's energies can be several meV off.", "r²SCAN binds trivalent Yb too weakly, by about 0.6 eV for each Yb atom beyond its usual error, and divalent YbCl₂ by 0.4, in our tests against measurement. It also puts Yb's filled 4f levels too high, which narrows the gap of a compound of divalent Yb or closes it. r²SCAN binds monovalent Cu in oxides too weakly against divalent Cu and the metal, by about 0.1 eV for each Cu atom in our test against measurement. So it makes Cu₂O unstable against CuO and Cu, though the real one is stable. r²SCAN binds monovalent Cu in halides too weakly against divalent Cu and the metal, by 0.3 to 0.5 eV for each Cu atom in our tests against measurement. So it makes the real CuCl, CuBr and CuI unstable, and halides with less Cu too stable.", "Spins are opposed in all of the Yb–Yb pairs at 3.86 Å and in none at 5.47 Å. The spins form alternating (110) layers, 2.7 Å apart. The pairs of Cu spins that O bridges at over 140° are Cu–O–Cu at 3.86 Å (176°), all opposed.", "This is the lowest state found from 14 collinear starts. The list's distances and energies, per Yb, are from rougher runs with fewer k-points, on the structure relaxed from parallel spins. With the two compared states relaxed and with the full k-points, this state lies 5.8 meV per Yb below the state that is the list's zero. The list leaves out further states, from 0.0 up.", "With an open 4f shell on Yb, the crystal may really have a gap: in our tests r²SCAN left none in NaYbS₂, to which HSE06 gave 2.2 eV."]}}